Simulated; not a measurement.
{"formula": "PmAgCr2O8", "space_group": "I-4m2", "property": "refractive index and optical absorption", "method": {"name": "r²SCAN by independent particles, moved to HSE06's gap, without excitons, local fields, phonons or spin–orbit coupling", "program": "our DFT code", "known_error": "We have no test with 4f electrons held in the core, and in our tests on 54 other crystals with direct gaps over 1.2 eV, it missed the refractive index measured below the gap by 3% on average."}, "notes": ["The 4f electrons of Pm are held in the core, so every transition from or to them is missing, and the real crystal can absorb light below these onsets.", "The chromate ion also absorbs light below this gap, by an excitation within the ion, so the gap is no edge of absorption. The onsets and the Abbe number are then too high, and the index too low.", "The onsets share the error of HSE06's gap. We have no test on chromates, and in our tests on 35 oxides of other early transition metals with wide gaps, HSE06 lay 1.0 eV above the measured edge of absorption on average.", "The remaining notes are on the crystal's structure and ground state.", "Pm is calculated as trivalent, with its 4f electrons held in the core, so their moment and levels are left out. Its PAW file is pslibrary's, regenerated with an added f projector that was set by agreement with VASP.", "The gap in r²SCAN is typically 20 to 30% too narrow, by our tests."], "values": {"refractive_index_at_long_wavelengths": 2.23, "electronic_permittivity": 4.96, "refractive_index_at_589_nm": 2.37, "refractive_index_at_589_nm_by_polarisation": {"across c": 2.32, "along c": 2.45}, "birefringence_at_long_wavelengths": 0.11, "birefringence_at_589_nm": 0.127, "abbe_number": null, "onset_of_direct_absorption_at_1_per_μm_eV": 3.06, "onset_above_band_gap_eV": 0.44, "onset_of_direct_absorption_at_10_per_μm_eV": 3.27, "direct_absorption_at_589_nm_per_μm": 0, "efficiency_of_an_ideal_solar_cell_0.5_μm_thick_by_direct_absorption_percent": 3.8}, "structure": {"cell": {"a": 7.246, "c": 6.387}, "sites": [["Ag", "2a", 0, 0, 0], ["Pm", "2c", 0, 0.5, 0.25], ["Cr", "2b", 0, 0, 0.5], ["Cr", "2d", 0, 0.5, 0.75], ["O", "8i", 0.1841, 0, 0.6491], ["O", "8i", 0.323, 0, 0.0875]], "relaxed_in": "r²SCAN", "starting_structure": "a calculated one from the Alexandria database"}, "ground_state": {"method": "r²SCAN", "program": "our DFT code", "energy_above_hull_meV_per_atom": 0, "magnetic_order_without_4f_moments": "none"}, "notes_on_the_results": {"notes": ["Every transition is moved up by 1.12 eV, which makes the least direct gap 2.63 eV, as in HSE06. That is also its band gap.", "The transition across r²SCAN's least direct gap, at Γ, is forbidden or nearly so: its Kane energy 2|p|²/m is under 0.01 eV. The first transition at that point whose mean Kane energy is 1 eV or more lies 2.85 eV higher.", "Direct absorption that is under 1 per μm, but can still matter in a thick piece, begins at the least direct gap of 2.63 eV.", "Some polarisation reaches 1 per μm at 3.04 eV, and at 3.12 eV all of them do, a spread of 0.08 eV. By axis, it is first reached at 3.04 eV across c and 3.12 eV along c.", "Up to 10 eV, the mean ε₂, smoothed by 0.1 eV, has peaks of 4.7 at 3.6 eV, 6.5 at 4.8 eV, 6.2 at 5.5 eV and 5.7 at 7.9 eV.", "The mean index rises by 0.1334 from 656 to 486 nm, for an Abbe number of 10.2, which doesn't count, since the crystal absorbs at or near those wavelengths.", "Sunlight (AM1.5G) offers 4.8 mA/cm² above the band gap of 2.63 eV, of which a film 500 nm thick on a mirror, with no reflection at its front, absorbs 1.8. With only the radiative loss of a perfect absorber with that gap, a film's efficiency would be 3.8%."]}, "run_times": {"this_property": ["Our DFT code, HSE06 single point (12 atoms, 4×4×4 k-mesh): 27 s on 16 vCPUs (Intel Xeon).", "Our DFT code, r²SCAN single point with independent-particle optics (12 atoms, 5×5×5 k-mesh, 105 bands, k·p interpolation between the k-points): 76 s on 4 vCPUs (Intel Xeon).", "Our DFT code, r²SCAN single point with independent-particle optics (12 atoms, 5×5×5 k-mesh, 1 k-point for the optics, 33 empty bands): 29 s on 4 vCPUs (Intel Xeon).", "Together these used 14 vCPU-minutes."]}}